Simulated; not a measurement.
{"formula": "AgPdAuF6", "space_group": "P4_2nm", "property": "Seebeck coefficient against doping and temperature", "of": {"carriers": "holes"}, "method": {"name": "Boltzmann equation at a constant relaxation time, on HSE06's bands with spin–orbit coupling, as our own script fitted them to its levels and r²SCAN's", "program": "The DFT code and BoltzTraP2 26.3.1", "known_error": "In our tests on 16 doped crystals with gaps under 1 eV in r²SCAN, it missed 66 measured coefficients by 20 μV/K in the median, and nine in ten by under 70."}, "notes": ["BoltzTraP2 interpolated the bands from 109 k-points that symmetry leaves distinct, and misses further points near the edges by about 2 meV.", "Each mass is that of one parabolic band with as many holes and the same conductivity or Seebeck coefficient. Those are of the holes alone, and count the undoped crystal's own among them.", "The values without an axis are for grains of all orientations side by side.", "While one sign of carrier conducts, the coefficient depends on how the relaxation time changes with energy, and not on its length. The second set of values has scattering in proportion to the density of states, which in doped crystals missed measurements by more, nearly always falling short, and sometimes had the wrong sign.", "Doping only moves the Fermi level in the static crystal's bands, which is crude at 10²¹ per cm³. Phonon drag and polarons are left out, and whether the crystal can be so doped or so heated isn't calculated.", "The remaining notes are on the crystal's structure and ground state.", "r²SCAN puts Cu's and Ag's filled d levels too high, so such a compound's gap is typically 1 to 2 eV too narrow, and can close.", "With spin–orbit coupling a gap in r²SCAN is usually too narrow, so it needn't be nearer the real one than the gap without."], "caution": "Some of these results are doubtful; see the notes after them.", "values": {"net_doping_per_cm3": [1e+18, 1e+19, 1e+20, 1e+21], "seebeck_coefficient_microvolt_per_K": {"300 K": [760, 562, 363, 162], "600 K": [797, 609, 410, 211], "900 K": [-354, 442, 435, 238]}, "seebeck_coefficient_with_scattering_by_density_of_states_microvolt_per_K": {"300 K": [749, 550, 352, 152], "600 K": [740, 614, 417, 221], "900 K": [-571, 48, 446, 260]}, "seebeck_coefficient_by_axis_microvolt_per_K": {"a": {"300 K": [759, 561, 362, 161], "600 K": [794, 606, 408, 208], "900 K": [-373, 428, 431, 234]}, "c": {"300 K": [779, 580, 382, 185], "600 K": [838, 644, 446, 248], "900 K": [222, 625, 474, 276]}}, "conductivity_over_relaxation_time_1e18_per_ohm_m_s": {"300 K": [0.0043, 0.043, 0.43, 4.0], "600 K": [0.0031, 0.031, 0.31, 2.9], "900 K": [0.022, 0.029, 0.25, 2.3]}, "conductivity_over_relaxation_time_by_axis_1e18_per_ohm_m_s": {"a": {"300 K": [0.0061, 0.061, 0.61, 5.6], "600 K": [0.0044, 0.043, 0.43, 4.0], "900 K": [0.032, 0.04, 0.34, 3.2]}, "c": {"300 K": [0.00069, 0.0069, 0.069, 0.67], "600 K": [0.00062, 0.0061, 0.061, 0.6], "900 K": [0.0022, 0.0062, 0.058, 0.58]}}, "undoped_seebeck_coefficient_microvolt_per_K": {"600 K": -641, "900 K": -468}, "undoped_seebeck_coefficient_with_scattering_by_density_of_states_microvolt_per_K": {"600 K": -870, "900 K": -586}, "undoped_seebeck_coefficient_by_axis_microvolt_per_K": {"a": {"600 K": -656, "900 K": -482}, "c": {"600 K": -214, "900 K": 39}}, "undoped_conductivity_over_relaxation_time_1e18_per_ohm_m_s": {"600 K": 0.0006, "900 K": 0.026}, "undoped_conductivity_over_relaxation_time_by_axis_1e18_per_ohm_m_s": {"a": {"600 K": 0.00086, "900 K": 0.038}, "c": {"600 K": 5.9e-05, "900 K": 0.0022}}, "undoped_carriers_of_each_sign_per_cm3": {"600 K": 3.2e+16, "900 K": 1.7e+18}, "fermi_level_below_the_valence_band_top_eV": {"300 K": [-0.18, -0.12, -0.06, 0.01], "600 K": [-0.4, -0.29, -0.17, -0.04], "900 K": [-0.58, -0.46, -0.28, -0.09]}, "conductivity_mass_in_electron_masses": {"300 K": [6.5, 6.5, 6.6, 7.1], "600 K": [9.1, 9.1, 9.2, 9.8], "900 K": [11, 11, 12, 12]}, "seebeck_mass_in_electron_masses": {"300 K": [7.9, 7.9, 7.8, 6.8], "600 K": [5.7, 5.7, 5.7, 5.3], "900 K": [4.7, 4.7, 4.6, 4.4]}, "highest_power_factor_over_relaxation_time_1e10_W_per_m_K2_s": {"300 K": 11, "600 K": 13, "900 K": 13}, "doping_at_that_power_factor_per_cm3": {"300 K": 7e+20, "600 K": 1e+21, "900 K": 1e+21}, "seebeck_coefficient_at_that_power_factor_microvolt_per_K": {"300 K": 189, "600 K": 211, "900 K": 238}, "gap_of_these_bands_eV": 1.04}, "structure": {"cell": {"a": 5.067, "c": 10.548}, "sites": [["Ag", "2a", 0, 0, 0], ["Pd", "2a", 0, 0, 0.3348], ["Au", "2a", 0, 0, 0.6713], ["F", "4c", 0.1831, 0.1831, 0.475], ["F", "4c", 0.1873, 0.1873, 0.1959], ["F", "4c", 0.2267, 0.2267, 0.8346]], "relaxed_in": "r²SCAN", "starting_structure": "a calculated one from the Alexandria database"}, "ground_state": {"method": "r²SCAN", "program": "dft", "energy_above_hull_meV_per_atom": 100, "magnetic_order": "none"}, "notes_on_the_results": {"notes": ["The holes are so heavy that they may hop rather than move in bands, which the calculation assumes.", "The bands are r²SCAN's, corrected by a fit to HSE06's own levels at 36 k-points. Near the edges the fit misses a point that is left out of it by about 8 meV, on average.", "The bands have a gap of 1.04 eV, against a gap of 0.46 eV in r²SCAN with spin–orbit coupling.", "Within 0.3 eV of their top, the valence bands have maxima at a point near k = (0.32, 0.28, 0.14) (4 valleys, in one spin–orbit branch), at a point near k = (0.31, 0.31, 0) (4 valleys, in one spin–orbit branch, 0.01 eV lower), at a point near k = (0.42, 0.42, 0) (4 valleys, in one spin–orbit branch, 0.05 eV lower), at M (one valley, in one spin–orbit branch, 0.06 eV lower) and further off at other points. Here k is in the reciprocal axes of the conventional cell. Near the valence band's top the fit misses one of HSE06's own levels by 53 meV, so a valley there may be only the fit's, and the holes' masses and coefficients may be well off. Valleys with a barrier of under 15 meV between them count as one. Where the coupling parts the spins, a valley that is named for a point may lie beside it.", "The undoped crystal's own electrons and holes change the coefficient by 10 μV/K or more up to 10¹⁸ per cm³ at 600 K and up to 10¹⁹ at 900 K, and the second set's often at heavier doping and lower temperature too. Those values, of which some even have their sign reversed, hang on the gap, and on giving electrons and holes the same relaxation time.", "The undoped values hang on the gap, and the coefficient above all on the assumption that electrons and holes have the same relaxation time. At 600 K they hold only for a perfect crystal, since a real one's defects can outnumber so few carriers. At 600 K the coefficient can be tens of μV/K off, since the sums count no state over 18 kT from the Fermi level. At 300 K the gap is too wide for the sums to give them.", "The highest power factor is sought among the dopings of 10¹⁷ to 10²¹ per cm³ that give the coefficient the carriers' own sign, and leave the Fermi level within 0.5 eV of the gap. At 600 and 900 K it is still rising at one of those limits."]}, "run_times": {"this_property": ["r²SCAN+SOC single point with band energies, 7 runs (18 atoms, 64 k-points): from 13 s (bands at 16 k-points) to 2.8 min (bands at 48 k-points) on 16 vCPUs, summing to 6.0 min.", "Gaussian-process model of a hybrid's correction to the bands, 3 runs: 1 to 2 s each on 4 vCPUs, summing to 5 s.", "HSE06+SOC single point with band energies, 4 runs (18 atoms, 16 k-points, light settings): from 2.0 min (bands at 6 k-points) to 6.1 min (bands at 9 k-points) on 32 vCPUs (Intel Xeon), summing to 13 min.", "BoltzTraP2, band interpolation and Boltzmann transport (18 atoms, 24 bands, 109 irreducible k-points): 9 s on 4 vCPUs (Intel Xeon).", "BoltzTraP2, band interpolation and search for valleys (18 atoms, 24 bands, 109 irreducible k-points): 3 s on 4 vCPUs (Intel Xeon).", "Together these used 8.6 vCPU-hours."]}}